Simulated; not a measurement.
{"series": "Wet etching by HCl, with 3 further water molecules: Si(OSiH₃)₂R–OSiH₃", "what_changes": "the group R on the centre", "about": "These values are gathered from the members' own records, and the series may have further members that aren't given here. A pair of members is compared in the methods that have both. The methods disagree on it if two put it in opposite orders, each by more than any stated margin, and it's otherwise too close to tell if one is within that margin. Signs are counted likewise. A percentage is null where the mean size is within the margin. Agreement between methods doesn't show that they're right.", "quantities": [{"quantity": "the free-energy barrier at 25 °C, in kJ/mol, as the largest rise from the separate reactants, their complex or an intermediate", "methods_and_checks": ["Each cluster is a free molecule, whose name gives the bond that breaks after a dash, or as atoms 1 and 2 of its SMILES, and one step's rate isn't a film's etch rate. The functionals' values are def2-TZVPD single points by PySCF 2.15.1, in SMD water unless another continuum is named, on B3LYP-D4's structures, which a learned potential proposed, and with B3LYP-D4's vibrations. Any CCSD(T) is Psi4 1.11's DLPNO, with MP2's correction to the basis limit and ωB97M-V's solvation. The separate reactants are the cluster alone, and the etchant with its waters, each at 1 mol/L but for water, which is pure. Every method's barrier is along the path whose top is the lowest found by ωB97M-V, though it may start from a minimum beside that path, and every method's highest free energy is on that same path, which needn't be the lowest by the other methods. These calculations missed their check against measurements. ωB97M-V's barriers are 13 kJ/mol (17%) off on average for molecules in water, and order 49 of 53 clearly different pairs rightly, but its differences are about as far off as the measured ones are large. Against films' etch rates it's 27 kJ/mol (30%) off for Si, Ge and their compounds, and 44 (54%) too low for metals' oxides. It orders only 24 of 35 clear pairs of films rightly, and wrongly makes nitride faster than silica in dilute HF, and Ge slower than Si in H₂O₂.", "The etchant's parts start together, and the cost of bringing them together from a dilute bath is left out."], "members": [{"member": "Si(OSiH₃)₂(OH)–OSiH₃", "note": "Direct. Its zero leaves out the coming together of Cl⁻ and H₃O⁺ from a dilute bath, whose free energy is +22 kJ/mol by ωB97M-V at 1 mol/L, from three waters round each.", "ωB97M-V": 87.1, "PBE0-D3(BJ)": 95.5, "r²SCAN-D4": 96.5, "LC-ωPBE-D3(BJ)": 89.5, "ωB97M-V in C-PCM": 87.2}, {"member": "Si(OSiH₃)₂F–OSiH₃", "note": "Associative. Its zero leaves out the coming together of Cl⁻ and H₃O⁺ from a dilute bath, whose free energy is +22 kJ/mol by ωB97M-V at 1 mol/L, from three waters round each.", "ωB97M-V": 87.9, "PBE0-D3(BJ)": 97.2, "r²SCAN-D4": 100.0, "LC-ωPBE-D3(BJ)": 89.0, "ωB97M-V in C-PCM": 92.2}, {"member": "Si(OSiH₃)₂(CH₃)–OSiH₃", "note": "Direct. Its zero leaves out the coming together of Cl⁻ and H₃O⁺ from a dilute bath, whose free energy is +22 kJ/mol by ωB97M-V at 1 mol/L, from three waters round each.", "ωB97M-V": 88.5, "PBE0-D3(BJ)": 98.3, "r²SCAN-D4": 101.2, "LC-ωPBE-D3(BJ)": 90.2, "ωB97M-V in C-PCM": 89.0}], "agreement": {"margin": 4.0, "all methods": {"on_each_member's_sign": {"agree": 3, "disagree": 0}, "on_each_pair's_order": {"agree": 0, "disagree": 0, "too_close_to_tell": 3}}, "PBE0-D3(BJ) against ωB97M-V": {"on_each_member's_sign": {"agree": 3, "disagree": 0}, "on_each_pair's_order": {"agree": 0, "disagree": 0, "too_close_to_tell": 3}, "mean_difference": 9.17, "mean_absolute_difference_as_percent_of_the_mean_size": 10.4, "mean_absolute_difference_in_changes_between_members_as_percent_of_their_mean_size": null}, "r²SCAN-D4 against ωB97M-V": {"on_each_member's_sign": {"agree": 3, "disagree": 0}, "on_each_pair's_order": {"agree": 0, "disagree": 0, "too_close_to_tell": 3}, "mean_difference": 11.4, "mean_absolute_difference_as_percent_of_the_mean_size": 13.0, "mean_absolute_difference_in_changes_between_members_as_percent_of_their_mean_size": null}, "LC-ωPBE-D3(BJ) against ωB97M-V": {"on_each_member's_sign": {"agree": 3, "disagree": 0}, "on_each_pair's_order": {"agree": 0, "disagree": 0, "too_close_to_tell": 3}, "mean_difference": 1.73, "mean_absolute_difference_as_percent_of_the_mean_size": 2.0, "mean_absolute_difference_in_changes_between_members_as_percent_of_their_mean_size": null}, "ωB97M-V in C-PCM against ωB97M-V": {"on_each_member's_sign": {"agree": 3, "disagree": 0}, "on_each_pair's_order": {"agree": 0, "disagree": 0, "too_close_to_tell": 3}, "mean_difference": 1.63, "mean_absolute_difference_as_percent_of_the_mean_size": 1.9, "mean_absolute_difference_in_changes_between_members_as_percent_of_their_mean_size": null}}}, {"quantity": "the path's highest free energy above the separate reactants at 25 °C, in kJ/mol", "methods_and_checks": ["Each cluster is a free molecule, whose name gives the bond that breaks after a dash, or as atoms 1 and 2 of its SMILES, and one step's rate isn't a film's etch rate. The functionals' values are def2-TZVPD single points by PySCF 2.15.1, in SMD water unless another continuum is named, on B3LYP-D4's structures, which a learned potential proposed, and with B3LYP-D4's vibrations. Any CCSD(T) is Psi4 1.11's DLPNO, with MP2's correction to the basis limit and ωB97M-V's solvation. The separate reactants are the cluster alone, and the etchant with its waters, each at 1 mol/L but for water, which is pure. Every method's barrier is along the path whose top is the lowest found by ωB97M-V, though it may start from a minimum beside that path, and every method's highest free energy is on that same path, which needn't be the lowest by the other methods. These calculations missed their check against measurements. ωB97M-V's barriers are 13 kJ/mol (17%) off on average for molecules in water, and order 49 of 53 clearly different pairs rightly, but its differences are about as far off as the measured ones are large. Against films' etch rates it's 27 kJ/mol (30%) off for Si, Ge and their compounds, and 44 (54%) too low for metals' oxides. It orders only 24 of 35 clear pairs of films rightly, and wrongly makes nitride faster than silica in dilute HF, and Ge slower than Si in H₂O₂.", "The etchant's parts start together, and the cost of bringing them together from a dilute bath is left out."], "members": [{"member": "Si(OSiH₃)₂(OH)–OSiH₃", "ωB97M-V": 87.1, "PBE0-D3(BJ)": 95.5, "r²SCAN-D4": 96.5, "LC-ωPBE-D3(BJ)": 89.5, "ωB97M-V in C-PCM": 87.2}, {"member": "Si(OSiH₃)₂F–OSiH₃", "ωB97M-V": 87.9, "PBE0-D3(BJ)": 97.2, "r²SCAN-D4": 100.0, "LC-ωPBE-D3(BJ)": 89.0, "ωB97M-V in C-PCM": 92.2}, {"member": "Si(OSiH₃)₂(CH₃)–OSiH₃", "ωB97M-V": 88.5, "PBE0-D3(BJ)": 98.3, "r²SCAN-D4": 101.2, "LC-ωPBE-D3(BJ)": 90.2, "ωB97M-V in C-PCM": 89.0}], "agreement": {"margin": 4.0, "all methods": {"on_each_member's_sign": {"agree": 3, "disagree": 0}, "on_each_pair's_order": {"agree": 0, "disagree": 0, "too_close_to_tell": 3}}, "PBE0-D3(BJ) against ωB97M-V": {"on_each_member's_sign": {"agree": 3, "disagree": 0}, "on_each_pair's_order": {"agree": 0, "disagree": 0, "too_close_to_tell": 3}, "mean_difference": 9.17, "mean_absolute_difference_as_percent_of_the_mean_size": 10.4, "mean_absolute_difference_in_changes_between_members_as_percent_of_their_mean_size": null}, "r²SCAN-D4 against ωB97M-V": {"on_each_member's_sign": {"agree": 3, "disagree": 0}, "on_each_pair's_order": {"agree": 0, "disagree": 0, "too_close_to_tell": 3}, "mean_difference": 11.4, "mean_absolute_difference_as_percent_of_the_mean_size": 13.0, "mean_absolute_difference_in_changes_between_members_as_percent_of_their_mean_size": null}, "LC-ωPBE-D3(BJ) against ωB97M-V": {"on_each_member's_sign": {"agree": 3, "disagree": 0}, "on_each_pair's_order": {"agree": 0, "disagree": 0, "too_close_to_tell": 3}, "mean_difference": 1.73, "mean_absolute_difference_as_percent_of_the_mean_size": 2.0, "mean_absolute_difference_in_changes_between_members_as_percent_of_their_mean_size": null}, "ωB97M-V in C-PCM against ωB97M-V": {"on_each_member's_sign": {"agree": 3, "disagree": 0}, "on_each_pair's_order": {"agree": 0, "disagree": 0, "too_close_to_tell": 3}, "mean_difference": 1.63, "mean_absolute_difference_as_percent_of_the_mean_size": 1.9, "mean_absolute_difference_in_changes_between_members_as_percent_of_their_mean_size": null}}}, {"quantity": "the free energy of the whole reaction with the neutral reagent, between separate molecules with no explicit water at 25 °C, in kJ/mol", "methods_and_checks": ["Each cluster is a free molecule, whose name gives the bond that breaks after a dash, or as atoms 1 and 2 of its SMILES, and one step's rate isn't a film's etch rate. The functionals' values are def2-TZVPD single points by PySCF 2.15.1, in SMD water unless another continuum is named, on B3LYP-D4's structures, which a learned potential proposed, and with B3LYP-D4's vibrations. Any CCSD(T) is Psi4 1.11's DLPNO, with MP2's correction to the basis limit and ωB97M-V's solvation. The separate reactants are the cluster alone, and the etchant with its waters, each at 1 mol/L but for water, which is pure.", "Against eight measured equilibria, ωB97M-V's net reactions are 28 kJ/mol (109%) too favourable for the four in which HF replaces a borate's OH, and 6 (47%) off on average for the rest."], "members": [{"member": "Si(OSiH₃)₂(OH)–OSiH₃", "ωB97M-V": 17.0, "PBE0-D3(BJ)": 13.2, "r²SCAN-D4": 16.4, "LC-ωPBE-D3(BJ)": 17.9, "CCSD(T)": 18.9, "ωB97M-V in C-PCM": 23.0}, {"member": "Si(OSiH₃)₂F–OSiH₃", "ωB97M-V": 21.9, "PBE0-D3(BJ)": 18.2, "r²SCAN-D4": 21.6, "LC-ωPBE-D3(BJ)": 22.5, "CCSD(T)": 24.1, "ωB97M-V in C-PCM": 28.6}, {"member": "Si(OSiH₃)₂(CH₃)–OSiH₃", "ωB97M-V": 8.7, "PBE0-D3(BJ)": 4.9, "r²SCAN-D4": 8.6, "LC-ωPBE-D3(BJ)": 10.3, "CCSD(T)": 9.9, "ωB97M-V in C-PCM": 15.1}], "agreement": {"margin": 4.0, "all methods": {"on_each_member's_sign": {"agree": 3, "disagree": 0}, "on_each_pair's_order": {"agree": 3, "disagree": 0}}, "PBE0-D3(BJ) against ωB97M-V": {"on_each_member's_sign": {"agree": 3, "disagree": 0}, "on_each_pair's_order": {"agree": 3, "disagree": 0}, "mean_difference": -3.77, "mean_absolute_difference_as_percent_of_the_mean_size": 23.7, "mean_absolute_difference_in_changes_between_members_as_percent_of_their_mean_size": 0.8}, "r²SCAN-D4 against ωB97M-V": {"on_each_member's_sign": {"agree": 3, "disagree": 0}, "on_each_pair's_order": {"agree": 3, "disagree": 0}, "mean_difference": -0.333, "mean_absolute_difference_as_percent_of_the_mean_size": 2.1, "mean_absolute_difference_in_changes_between_members_as_percent_of_their_mean_size": 3.8}, "LC-ωPBE-D3(BJ) against ωB97M-V": {"on_each_member's_sign": {"agree": 3, "disagree": 0}, "on_each_pair's_order": {"agree": 3, "disagree": 0}, "mean_difference": 1.03, "mean_absolute_difference_as_percent_of_the_mean_size": 6.5, "mean_absolute_difference_in_changes_between_members_as_percent_of_their_mean_size": 7.6}, "CCSD(T) against ωB97M-V": {"on_each_member's_sign": {"agree": 3, "disagree": 0}, "on_each_pair's_order": {"agree": 3, "disagree": 0}, "mean_difference": 1.77, "mean_absolute_difference_as_percent_of_the_mean_size": 11.1, "mean_absolute_difference_in_changes_between_members_as_percent_of_their_mean_size": 7.6}, "ωB97M-V in C-PCM against ωB97M-V": {"on_each_member's_sign": {"agree": 3, "disagree": 0}, "on_each_pair's_order": {"agree": 3, "disagree": 0}, "mean_difference": 6.37, "mean_absolute_difference_as_percent_of_the_mean_size": 40.1, "mean_absolute_difference_in_changes_between_members_as_percent_of_their_mean_size": 5.3}}}]}